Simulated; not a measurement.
{"formula": "Ba6Te5Se", "space_group": "C2/m", "property": "large polarons", "method": {"name": "r²SCAN+rVV10, by Fröhlich's model and Feynman's solution of it, from the band masses, the Born charges and the vibrations at Γ, with the response to a field in r²SCAN", "program": "dft", "known_error": "In our tests on six simple semiconductors and halides, the electrons' coupling lay within 20% of the value that follows from measurements in five (listed by Devreese, arXiv:cond-mat/0004497) and was half of it in CuCl (whose measured phonon we took from memory), and holes, edges of d or f bands and compounds of Pb, Bi or Po weren't tested."}, "notes": ["Spin–orbit coupling is left out. Where an edge is made of the levels of Te or Se, other than s levels, it can change that carrier's mass severalfold, and the other values change with the mass.", "Masses are in electron masses, at the polar phonons' energy from each band edge, and α is the Fröhlich coupling. The model leaves out short-range forces, which can trap a carrier whatever its α.", "Here k is in the reciprocal vectors of the cell that is given.", "The remaining notes are on the crystal's structure and ground state.", "The gap in r²SCAN+rVV10 is typically 20 to 30% too narrow, by our tests.", "With spin–orbit coupling a gap in r²SCAN+rVV10 is usually too narrow, so it needn't be nearer the real one than the gap without."], "caution": "Some of these results are doubtful; see the notes after them.", "structure": {"cell": {"a": 8.513, "b": 14.741, "c": 8.51, "beta": 109.49}, "sites": [["Ba", "4i", 0.2583, 0, 0.745], ["Ba", "8j", 0.2434, 0.3381, 0.7448], ["Te", "2a", 0, 0, 0], ["Te", "4g", 0, 0.3308, 0], ["Te", "4h", 0, 0.1664, 0.5], ["Se", "2d", 0, 0.5, 0.5]], "relaxed_in": "r²SCAN+rVV10", "starting_structure": "a calculated one from the Alexandria database"}, "values": {"electron_frohlich_coupling": null, "electron_polaron_binding_meV": null, "electron_polaron_mass_m_e": null, "hole_frohlich_coupling": 2.23, "hole_polaron_binding_meV": 41, "hole_polaron_mass_m_e": 1.0, "mean_longitudinal_polar_phonon_meV": 18}, "ground_state": {"method": "r²SCAN+rVV10", "program": "dft", "energy_above_hull_meV_per_atom": 9, "magnetic_order": "none"}, "notes_on_the_results": {"notes": ["ε∞ is 5.30 and ε₀ is 11.5, and 1/ε∞ − 1/ε₀, as a mean over directions, is 0.102. The longitudinal polar modes that screen most lie at about 18 meV.", "Electrons, at the zone-boundary point k = (0.5, 0.5, −0.5): the conductivity mass is 0.38, and α uses ⟨√m⟩² = 0.42. Summed over the polar modes, α is 1.83, and with a mean phonon of 18 meV the length √(ħ/2mω) is 22.4 Å. The polaron is bound by 33.5 meV, and its mass is 0.57. With the band's anisotropy, the coupling is taken to add to the polaron's mass as α = 2.07 would in a round band. By direction and band, the masses run from about 0.28 to 1.3 or more, so one mass stands for them only roughly. None of these numbers for the electrons counts as a value, since in r²SCAN+rVV10 another valley at the zone-boundary point k = (0, 1, 0), or a flat stretch of the band, lies within 0.05 eV of their edge, and the model leaves that out.", "Holes, at Γ: the conductivity mass is 0.64, and α uses ⟨√m⟩² = 0.63, over 3 bands. Summed over the polar modes, α is 2.23, and with a mean phonon of 18 meV the length √(ħ/2mω) is 18.4 Å. The polaron is bound by 40.9 meV, and its mass is 1.0. The bands' mixing, which is left out, would make the polaron heavier. By direction and band, the masses run from about 0.20 to 1.4 or more, so one mass stands for them only roughly."]}, "run_times": {"this_property": ["r²SCAN+rVV10 finite-difference Γ-point phonons with their ground state (12 atoms, 36 k-points): 2.2 min on 16 vCPUs (AMD EPYC).", "r²SCAN DFPT permittivity and Born charges with their ground state (12 atoms, 36 k-points, further k-points of its own for the field's response): 55 s on 16 vCPUs (AMD EPYC).", "r²SCAN+rVV10 single point with band energies, 3 runs (12 atoms, 3×3×3 k-mesh): from 10 s (bands at 22 k-points) to 31 s (bands at 189 k-points) on 16 vCPUs (AMD EPYC), summing to 64 s.", "r²SCAN+rVV10 single point with band energies (12 atoms, 3×3×3 k-mesh, bands at 5 k-points): 17 s on 4 vCPUs (Intel Xeon).", "Together these used 68 vCPU-minutes."]}}